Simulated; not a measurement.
{"title": "N₂H₄(g) → N₂H₃* + H*, at two bonded surface atoms (bare In and bare N) on InN(10-10)", "sort": "dissociative adsorption", "process": "epitaxy on InN from the vapour, or its doping, pretreatment or contamination", "equation": "N₂H₄(g) → N₂H₃* + H*", "surface": "InN(10-10): the unreconstructed m-plane. It is clean. The site is two bonded surface atoms (In and N), which are bare. In the equation, * marks a group on the surface.", "molecules": ["hydrazine"], "series": [{"series": "dissociative adsorption, as the crystal changes (reaction: N₂H₄(g) → N₂H₃* + H*; face: (10-10); cover of the other sites: none; site: two bonded surface atoms)", "what_changes": "the crystal", "here": "InN, at two bonded surface atoms (bare In and bare N)"}, {"series": "dissociative adsorption, as the reaction changes (crystal: InN; face: (10-10); cover of the other sites: none; at two bonded surface atoms (bare In and bare N))", "what_changes": "the reaction", "here": "N₂H₄(g) → N₂H₃* + H*"}, {"series": "dissociative adsorption, as the face changes (reaction: N₂H₄(g) → N₂H₃* + H*; crystal: InN; cover of the other sites: none)", "what_changes": "the face", "here": "(10-10), at two bonded surface atoms (bare In and bare N)"}, {"series": "dissociative adsorption, as the site changes (reaction: N₂H₄(g) → N₂H₃* + H*; crystal: InN; face: (10-10); cover of the other sites: none)", "what_changes": "the site", "here": "at two bonded surface atoms (bare In and bare N)"}], "method": {"slab": "The slab has 6 atomic layers, and was built at the bulk's r²SCAN+rVV10 lattice constants. Its lowest two layers are held, as is the underside's ending of H. The top's reconstruction and cover were chosen, and weren't tested against others. For this record DFT relaxed all but the 48 held atoms of the slab's 112 (In₄₈N₄₈H₁₆), in a periodic cell of 14.15 by 11.41 Å at 90° (1.61 nm²) that is 25 Å high.", "dft": "Plane-wave PAW DFT in our DFT code, with a cutoff of 510 eV (around which the plane waves fade out), a 2×2 mesh of k-points shifted from Γ by 0.5 and 0.5 of a step, Gaussian smearing of 0.02 eV and a dipole correction. Each gas is one molecule in a box, at the same cutoff. Structures were converged on r²SCAN+rVV10's own forces, to 0.03 eV/Å unless a doubt says otherwise, by our optimiser, in which a learned potential only chooses the next point. Each energy is then a single point with a search for lower electronic states, magnetic ones included. The values in HSE06-D3(BJ), rev-vdW-DF2 and RPBE are such single points on r²SCAN+rVV10's structures, and not those methods' own minima or saddles. RPBE has no dispersion term, so can put a state that dispersion binds, as it does a large adsorbed molecule, far too high.", "search": "Paths were searched with the potential PET-MAD (PET-MAD-S 1.6, learned from r²SCAN without spin), with D3(BJ) added. From 2 choices of reacting atoms it relaxed 112 poses with the bonds half made, tried to climb from 16 of them to saddles, and drove the bonds from 10 other starts, and found 21 paths, repeats included. The choices were of these sorts: N₂H₃ goes to the In atom and H to the N atom; N₂H₃ goes to the N atom and H to the In atom. 3 of the lowest paths were then tried in DFT. The record gives one that runs downhill from the gas if there is one, and otherwise the lowest, preferring those without side reactions. Each saddle has a negative curvature in DFT, and was followed down on both sides. A lower path, or another reaction altogether, may exist. Any barrier between the gas and the path's start wasn't searched for in DFT.", "zero_point_terms": "They are harmonic, from the vibrations of 12 atoms at and around the reacting bonds, with all the others held. Each is for r²SCAN+rVV10's own states, and needn't suit a method whose value is between others.", "warnings": "The optimiser's points go through the program's interface for dynamics, which can warn of a trajectory's energy whenever the search jumps to an unrelated structure. A real change of electronic state at a given structure shows against its single point, and is then listed as a doubt."}, "known_errors": ["This sort of step missed our check against measurements. Against 3 measured activation energies of hydrides' and HCl's sticking on Si(001) and Ge(001), with zero-point terms added and the lowest of our mechanisms for each, r²SCAN+rVV10 was off by 0.33 eV on average (98% of their mean size), and too low in each. On the same structures the error was 0.26 eV (77%) in HSE06-D3(BJ), 0.21 eV (62%) in rev-vdW-DF2, 0.19 eV (57%) in RPBE. An apparent activation energy of sticking is only a rough measure of the saddle's energy from the gas.", "In 94 random steps of this kind, a second search with two to four times the tries found a path more than 0.1 eV lower, or one with no barrier, in 6, where barriers averaged 1.0 eV. Six slower ones hadn't ended, and neither search can find a mechanism that wasn't among its routes.", "On our structures, mostly of non-metals, VASP's single points repeated 133 of r²SCAN+rVV10's barriers to 0.008 eV on average (1% of their mean size), and 159 reaction energies to 0.012 eV (1%). A finer k-mesh moved such values by under 0.01 eV on average (under 1%), and by 0.17 eV at most.", "Energies are electronic ones, extrapolated to no smearing, with no zero-point, thermal or entropy terms and no spin–orbit coupling. They hold for this slab and coverage, and the slab's size wasn't varied for this case."], "reacting_bonds": {"site_and_mechanism": "N₂H₃ goes to the In atom and H to the N atom", "bonds_to_form": ["N114–In2", "H115–N6"], "bonds_to_break": ["N114–H115"]}, "outcome": "One saddle was found on the path.", "values": [{"quantity": "barrier", "definition": "The energy of the saddle less that of the path's start.", "eV": {"r²SCAN+rVV10": 0.66, "HSE06-D3(BJ)": 0.64, "rev-vdW-DF2": 0.7, "RPBE": 0.64}, "agreement": "The slab's 3 methods with dispersion span 0.06 eV, or 9% of r²SCAN+rVV10's value.", "zero_point_term_to_add_eV": {"r²SCAN+rVV10": -0.12}}, {"quantity": "saddle's energy from the gas", "definition": "The energy of the saddle less that of the reactants apart. It's negative where the saddle lies below the gas's level.", "eV": {"r²SCAN+rVV10": -1.26, "HSE06-D3(BJ)": -1.18, "rev-vdW-DF2": -1.05, "RPBE": -0.39}, "agreement": "The slab's 3 methods with dispersion agree on the sign, and span 0.21 eV, or 17% of r²SCAN+rVV10's value. RPBE, without dispersion, has the same sign as r²SCAN+rVV10.", "zero_point_term_to_add_eV": {"r²SCAN+rVV10": -0.05}}, {"quantity": "reverse barrier", "definition": "The energy of the saddle less that of the path's end.", "eV": {"r²SCAN+rVV10": 1.57, "HSE06-D3(BJ)": 1.63, "rev-vdW-DF2": 1.5, "RPBE": 1.54}, "agreement": "The slab's 3 methods with dispersion span 0.13 eV, or 8% of r²SCAN+rVV10's value.", "zero_point_term_to_add_eV": {"r²SCAN+rVV10": -0.11}}, {"quantity": "adsorption energy", "definition": "The energy of the path's start less that of the reactants apart. It's negative where the gas binds, before it reacts. Only places near the reacting sites were searched.", "eV": {"r²SCAN+rVV10": -1.92, "HSE06-D3(BJ)": -1.81, "rev-vdW-DF2": -1.74, "RPBE": -1.03}, "agreement": "The slab's 3 methods with dispersion agree on the sign, and span 0.18 eV, or 9% of r²SCAN+rVV10's value. RPBE, without dispersion, has the same sign as r²SCAN+rVV10.", "zero_point_term_to_add_eV": {"r²SCAN+rVV10": 0.06}}, {"quantity": "reaction energy", "definition": "The energy of the path's end less that of the reactants apart. It's negative where the step releases energy. The product is the minimum in which this path ends, and may not be the lowest.", "eV": {"r²SCAN+rVV10": -2.84, "HSE06-D3(BJ)": -2.81, "rev-vdW-DF2": -2.54, "RPBE": -1.93}, "agreement": "The slab's 3 methods with dispersion agree on the sign, and span 0.30 eV, or 11% of r²SCAN+rVV10's value. RPBE, without dispersion, has the same sign as r²SCAN+rVV10.", "zero_point_term_to_add_eV": {"r²SCAN+rVV10": 0.05}}], "rate_constants": {"about": "log₁₀ of rates in s⁻¹ over one saddle at one site, by harmonic transition-state theory. Each takes its method's energies, and r²SCAN+rVV10's quantum vibrations of the atoms that the zero-point terms cover, with those under 50 cm⁻¹ raised to that. The spread is that of the methods with dispersion. It isn't the whole error, since tunnelling, other paths, anharmonic motion and the other atoms' entropy are left out. None is given where a barrier is too low for the theory, or from a molecule that the method binds by under 3kT. They haven't been checked against measurements, and aren't rates of growth or etching.", "tables": [{"of": "From the path's start over the saddle. The molecule can desorb instead, so this doesn't rank gases by how readily they react.", "rates": [{"celsius": 400, "log10_per_second": {"r²SCAN+rVV10": 9.0, "HSE06-D3(BJ)": 9.2, "rev-vdW-DF2": 8.7, "RPBE": 9.2}, "spread_in_decades": 0.5}, {"celsius": 550, "log10_per_second": {"r²SCAN+rVV10": 9.8, "HSE06-D3(BJ)": 9.9, "rev-vdW-DF2": 9.6, "RPBE": 9.9}, "spread_in_decades": 0.3}, {"celsius": 700, "log10_per_second": {"r²SCAN+rVV10": 10.4, "HSE06-D3(BJ)": 10.5, "rev-vdW-DF2": 10.2, "RPBE": 10.5}, "spread_in_decades": 0.3}]}, {"of": "Backwards from the path's end over the saddle.", "rates": [{"celsius": 400, "log10_per_second": {"r²SCAN+rVV10": 1.9, "HSE06-D3(BJ)": 1.5, "rev-vdW-DF2": 2.5, "RPBE": 2.2}, "spread_in_decades": 1.0}, {"celsius": 550, "log10_per_second": {"r²SCAN+rVV10": 3.9, "HSE06-D3(BJ)": 3.6, "rev-vdW-DF2": 4.4, "RPBE": 4.2}, "spread_in_decades": 0.8}, {"celsius": 700, "log10_per_second": {"r²SCAN+rVV10": 5.4, "HSE06-D3(BJ)": 5.1, "rev-vdW-DF2": 5.8, "RPBE": 5.5}, "spread_in_decades": 0.7}]}]}, "states": {"about": "All of these are r²SCAN+rVV10's, unless a key names another method. An atom's number is its place in the cell, and a bonded neighbour is any atom within about 1.3 times the sum of the covalent radii, which at a saddle can be a mere contact. Energies count from the surface before the step, with any arriving gas far away. An imaginary wavenumber is from DFT's curvature along a direction that the optimiser's model gave, so its size is a lower limit. Stiff vibrations are the harmonic ones above 1300 cm⁻¹, of the atoms around the reacting bonds alone. A slab's gap and edges are those of the whole thin slab at its k-points, surface states and underside included, so they aren't the material's own. Those points omit Γ, so they can overstate even the slab's gap, and serve only to compare states. Where a molecule has no bound empty level, its LUMO is a state of its box. The dipole is the whole cell's, and is positive where its positive end is on top.", "in_order": [{"state": "the surface before the step", "is": "a minimum", "bonded_neighbours_Å": {"In2": "N6 2.04, N23 2.12, N22 2.12", "N6": "In2 2.04, In27 2.10, In26 2.11"}, "bader_charges_e": {"In2": 1.42, "N6": -1.45}, "gap_eV": {"r²SCAN+rVV10": 1.18, "HSE06-D3(BJ)": 1.8}, "band_edges_from_the_vacuum_eV": {"r²SCAN+rVV10": {"highest_filled": -5.43, "lowest_empty": -4.24}, "HSE06-D3(BJ)": {"highest_filled": -5.75, "lowest_empty": -3.95}}, "dipole_e_Å": 0.51}, {"state": "the arriving gas", "is": "a molecule of N₂H₄", "lengths_Å": {"N114–H115": 1.01}, "stiff_vibrations_per_cm": [1306, 1338, 1673, 1688, 3439, 3452, 3548, 3554], "bonded_neighbours_Å": {"N114": "H115 1.01, H116 1.02, N113 1.43", "H115": "N114 1.01"}, "bader_charges_e": {"N114": -0.69, "H115": 0.35}, "homo_lumo_gap_eV": {"r²SCAN+rVV10": 5.76, "HSE06-D3(BJ)": 6.3}}, {"state": "the path's start", "is": "a minimum", "energy_eV": -1.92, "lengths_Å": {"N114–In2": 2.43, "H115–N6": 4.21, "N114–H115": 1.01}, "stiff_vibrations_per_cm": [1445, 1655, 1665, 2795, 2838, 3495, 3519], "bonded_neighbours_Å": {"In2": "N6 2.06, N22 2.14, N23 2.16, N114 2.43", "N6": "In2 2.06, In27 2.10, In26 2.10", "N114": "H115 1.01, H116 1.05, N113 1.47, In2 2.43", "H115": "N114 1.01"}, "bader_charges_e": {"In2": 1.51, "N6": -1.48, "N114": -0.8, "H115": 0.39, "sum over the atoms from the gas": 0.1}, "gap_eV": {"r²SCAN+rVV10": 1.12, "HSE06-D3(BJ)": 1.74}, "dipole_e_Å": 1.19, "other_bonds_since_the_reactants": "In1–N113 formed"}, {"state": "the saddle", "is": "a saddle", "energy_eV": -1.26, "lengths_Å": {"N114–In2": 2.28, "H115–N6": 1.43, "N114–H115": 1.25}, "angles_deg": {"H115–N114–In2": 71, "N114–H115–N6": 145}, "imaginary_wavenumber_per_cm": 1277, "stiff_vibrations_per_cm": [1342, 1555, 1596, 1648, 3410, 3456, 3504], "bonded_neighbours_Å": {"In2": "N23 2.11, N22 2.11, N6 2.14, N114 2.28, H115 2.20", "N6": "In27 2.12, In26 2.12, In2 2.14", "N114": "H116 1.02, H115 1.25, N113 1.45, In2 2.28", "H115": "N114 1.25, In2 2.20"}, "bader_charges_e": {"In2": 1.55, "N6": -1.53, "N114": -0.82, "H115": 0.49, "sum over the atoms from the gas": 0.06}, "gap_eV": {"r²SCAN+rVV10": 1.2, "HSE06-D3(BJ)": 1.82}, "dipole_e_Å": 1.18, "other_bonds_since_the_reactants": "In1–N113 formed"}, {"state": "the path's end", "is": "a minimum", "energy_eV": -2.84, "lengths_Å": {"N114–In2": 2.15, "H115–N6": 1.02, "N114–H115": 3.27}, "stiff_vibrations_per_cm": [1429, 1647, 3260, 3430, 3459, 3468], "bonded_neighbours_Å": {"In2": "N22 2.14, N114 2.15, N23 2.16, N6 2.18", "N6": "H115 1.02, In27 2.15, In26 2.17, In2 2.18", "N114": "H116 1.02, N113 1.47, In2 2.15", "H115": "N6 1.02"}, "bader_charges_e": {"In2": 1.6, "N6": -1.42, "N114": -0.82, "H115": 0.34, "sum over the atoms from the gas": -0.13}, "gap_eV": {"r²SCAN+rVV10": 1.16, "HSE06-D3(BJ)": 1.8}, "dipole_e_Å": 0.83, "other_bonds_since_the_reactants": "In1–N113 formed"}]}, "structures": {"about": "Positions in Å of the reacting groups and the atoms that hold them, with the vacuum along +z. The slab is periodic in its plane, so two bonded atoms may be printed a cell apart. The minima and saddles are r²SCAN+rVV10's.", "the path's start": "In1 1.85 2.93 14.68; In2 5.23 2.93 14.68; N6 5.29 4.99 14.86; N22 3.54 2.11 13.64; N23 7.04 2.13 13.83; In26 3.54 5.65 13.89; In27 7.03 5.65 13.90; N113 2.80 1.58 16.46; N114 4.27 1.58 16.46; H115 4.59 1.71 17.41; H116 4.61 0.64 16.13; H117 2.46 0.64 16.13; H118 2.48 1.71 17.41", "the saddle": "In1 1.86 3.01 14.68; In2 5.30 2.81 14.56; N6 5.24 4.93 14.84; N22 3.51 2.10 13.69; N23 7.12 2.10 13.77; In26 3.52 5.67 13.83; In27 7.02 5.65 13.93; N113 3.05 2.87 16.79; N114 4.43 3.27 16.61; H115 4.69 4.34 16.02; H116 4.93 3.21 17.50; H117 3.02 1.95 17.21; H118 2.58 3.53 17.40", "the path's end": "In1 1.85 2.92 14.74; In2 5.19 2.74 14.84; N6 5.29 4.92 14.75; N22 3.52 2.14 13.64; N23 7.02 2.15 13.85; In26 3.47 5.64 13.82; In27 7.10 5.65 13.84; N113 2.85 1.92 16.57; N114 4.26 2.27 16.71; H115 5.26 5.22 15.73; H116 4.70 1.46 17.14; H117 2.69 0.92 16.39; H118 2.39 2.14 17.45"}, "run_times": ["relaxations with the learned potential PET-MAD and D3(BJ) (112 atoms): 45 s on 8 vCPUs (AMD EPYC).", "search for the step's paths with the learned potential PET-MAD and D3(BJ) (118 atoms): 2,257 s on 16 vCPUs (AMD EPYC).", "r²SCAN+rVV10 relaxation in our DFT code, with the learned potential PET-MAD choosing the steps, 4 runs (112 to 118 atoms): 50 to 165 s each on 16 vCPUs (AMD EPYC, Intel Xeon).", "r²SCAN+rVV10 single point in our DFT code, with a search for lower electronic states, 7 runs (112 to 118 atoms): 121 to 287 s each on 16 vCPUs (AMD EPYC, Intel Xeon).", "r²SCAN+rVV10 relaxation of a molecule in our DFT code, with the learned potential PET-MAD choosing the steps (6 atoms): 17 s on 8 vCPUs (AMD EPYC).", "r²SCAN+rVV10 single point of a molecule in our DFT code, with a search for lower electronic states (6 atoms): 16 s on 8 vCPUs (AMD EPYC).", "r²SCAN+rVV10 search for saddles and their ends in our DFT code, with the learned potential PET-MAD choosing the steps (118 atoms): 3,364 s on 16 vCPUs (Intel Xeon).", "rev-vdW-DF2 single point of a molecule in our DFT code, with a search for lower electronic states (6 atoms): 9 s on 8 vCPUs (AMD EPYC).", "RPBE single point of a molecule in our DFT code, with a search for lower electronic states (6 atoms): 6 s on 8 vCPUs (AMD EPYC).", "HSE06-D3(BJ) single point of a molecule in our DFT code, with a search for lower electronic states (6 atoms): 14 s on 8 vCPUs (AMD EPYC).", "rev-vdW-DF2 single point in our DFT code, with a search for lower electronic states (112 atoms): 107 s on 16 vCPUs (AMD EPYC).", "RPBE single point in our DFT code, with a search for lower electronic states (112 atoms): 62 s on 16 vCPUs (AMD EPYC).", "HSE06-D3(BJ) single point in our DFT code, with a search for lower electronic states (112 atoms): 29 s on one H200.", "rev-vdW-DF2 single points on 3 structures in our DFT code, with a search for lower electronic states (118 atoms): 1,376 s on 16 vCPUs (Intel Xeon).", "RPBE single points on 3 structures in our DFT code, with a search for lower electronic states (118 atoms): 320 s on 16 vCPUs (AMD EPYC).", "HSE06-D3(BJ) single points on 3 structures in our DFT code, with a search for lower electronic states (118 atoms): 74 s on one H100.", "r²SCAN+rVV10 force constants by finite differences in our DFT code, 4 runs (112 to 118 atoms): 475 to 2,914 s each on 16 vCPUs (AMD EPYC, Intel Xeon).", "r²SCAN+rVV10 force constants by finite differences in our DFT code (6 atoms): 58 s on 8 vCPUs (AMD EPYC)."]}